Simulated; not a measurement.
{"formula": "KPt2Se3", "space_group": "R-3m", "property": "phonon spectrum", "method": {"name": "harmonic phonons by finite displacements in r²SCAN+rVV10", "program": "The DFT code for the forces and phonopy 4.13 for the interpolation, with our own scripts for the force constants and sums", "known_error": "In our tests of r²SCAN on insulators without moments, the highest optical frequency at Γ, without any longitudinal shift, was typically 1.3% from the measured one (91 crystals) and the entropy at 298 K 1.2% (62), with nine in ten within about 6 and 4%, but one soft polar mode was 30% too low."}, "notes": ["The force constants are from frozen waves at 4 distinct wavevectors, on a superlattice that is at least 14 Å across.", "The LO–TO splitting is from Born charges and ε∞ found by perturbation theory with r²SCAN.", "The optical frequencies at Γ are without the shift of the longitudinal modes.", "The sums over the modes are given whether or not the crystal survives to each temperature, and leave out anharmonicity and thermal expansion.", "An instability between the calculated wavevectors could be missed, as could a weak one to a uniform strain.", "The Debye temperature is that of a Debye spectrum with the same mean frequency, and can lie far from the usual one, which rests on the sound waves.", "The dispersion's lines are in the reciprocal axes of the conventional cell, and run from Γ up to the wave that doubles the primitive cell. A point with * is interpolated, which is least sure for the lowest branches, and can make a real mode imaginary. At ζ = 0 the longitudinal modes have their shift for that direction.", "Wavevectors q are in the reciprocal axes of the conventional cell.", "The values leave out spin–orbit coupling.", "The remaining notes are on the crystal's structure and ground state.", "With spin–orbit coupling a gap in r²SCAN+rVV10 is usually too narrow, so it needn't be nearer the real one than the gap without."], "caution": "The crystal's structure or ground state is in some doubt; see the notes after the results.", "values": {"has_imaginary_modes": false, "highest_frequency_cm-1": 232, "optical_frequencies_at_gamma_cm-1": [53, 53, 81, 88, 88, 92, 92, 97, 99, 99, 121, 130, 142, 157, 157, 167, 167, 181, 183, 183, 202, 204, 204, 212, 213, 213, 218, 221, 224, 226, 226, 228, 228], "highest_longitudinal_frequency_at_gamma_cm-1": 232, "frequencies_at_zone_boundary_cm-1": {"q = (0, 0, 3/2)": [19, 19, 37, 71, 71, 78, 78, 78, 78, 89, 96, 106, 106, 108, 147, 147, 157, 157, 168, 168, 182, 184, 184, 200, 201, 201, 211, 212, 212, 219, 220, 226, 226, 226, 228, 228], "q = (1/2, 0, 1/2)": [31, 43, 43, 48, 65, 70, 78, 79, 81, 88, 97, 98, 105, 105, 118, 136, 140, 143, 177, 191, 192, 193, 194, 202, 203, 207, 209, 211, 211, 219, 219, 223, 223, 224, 224, 229], "q = (0, 1/2, 1)": [33, 40, 45, 50, 64, 71, 75, 76, 84, 95, 96, 99, 102, 114, 118, 135, 141, 141, 176, 192, 192, 193, 195, 201, 204, 207, 208, 209, 211, 219, 220, 221, 222, 222, 224, 227]}, "dispersion_cm-1": {"(ζ, 0, 0)": {"ζ = 0": [0, 0, 0, 53, 55, 81, 88, 88, 92, 92, 97, 99, 102, 121, 130, 142, 157, 157, 167, 167, 181, 183, 183, 202, 204, 204, 212, 213, 213, 218, 221, 224, 226, 226, 228, 232], "ζ = 3/4*": [25, 29, 42, 61, 66, 72, 75, 81, 82, 92, 96, 103, 104, 104, 137, 138, 148, 148, 173, 178, 187, 189, 190, 200, 201, 201, 213, 214, 216, 218, 220, 221, 223, 225, 225, 229], "ζ = 3/2": [33, 40, 45, 50, 64, 71, 75, 76, 84, 95, 96, 99, 102, 114, 118, 135, 141, 141, 176, 192, 192, 193, 195, 201, 204, 207, 208, 209, 211, 219, 220, 221, 222, 222, 224, 227]}, "(ζ, ζ, 0)": {"ζ = 0": [0, 0, 0, 53, 55, 81, 88, 88, 92, 92, 97, 99, 102, 121, 130, 142, 157, 157, 167, 167, 181, 183, 183, 202, 204, 204, 212, 213, 213, 218, 221, 224, 226, 226, 228, 232], "ζ = 1/3*": [18, 43, 48, 62, 68, 70, 73, 77, 85, 89, 94, 95, 99, 104, 131, 131, 137, 141, 183, 183, 196, 197, 201, 202, 203, 204, 208, 211, 212, 216, 220, 222, 222, 223, 225, 226], "ζ = 1/2": [33, 40, 45, 50, 64, 71, 75, 76, 84, 95, 96, 99, 102, 114, 118, 135, 141, 141, 176, 192, 192, 193, 195, 201, 204, 207, 208, 209, 211, 219, 220, 221, 222, 222, 224, 227]}, "(0, 0, ζ)": {"ζ = 0": [0, 0, 0, 53, 53, 82, 88, 88, 92, 92, 97, 99, 99, 121, 130, 157, 157, 158, 167, 167, 181, 183, 183, 202, 204, 204, 212, 213, 213, 218, 221, 225, 226, 226, 228, 228], "ζ = 3/4*": [14, 14, 26, 60, 60, 81, 81, 86, 88, 88, 97, 103, 103, 112, 140, 153, 157, 157, 168, 168, 181, 184, 184, 201, 202, 202, 211, 212, 212, 219, 220, 225, 226, 226, 228, 228], "ζ = 3/2": [19, 19, 37, 71, 71, 78, 78, 78, 78, 89, 96, 106, 106, 108, 147, 147, 157, 157, 168, 168, 182, 184, 184, 200, 201, 201, 211, 212, 212, 219, 220, 226, 226, 226, 228, 228]}}, "density_of_states": {"bin_width_cm-1": 20, "percent_of_modes": [1, 4, 6, 10, 12, 7, 6, 5, 3, 10, 21, 15]}, "mean_frequency_cm-1": 148, "mean_frequency_by_element_cm-1": {"K": 102, "Pt": 126, "Se": 177}, "debye_temperature_of_the_mean_frequency_K": 284, "widest_gap_cm-1": 9, "branch_groups": [{"branches": 18, "range_cm-1": [0, 158], "kinetic_energy_percent": {"Pt": 44, "K": 33, "Se": 23}}, {"branches": 18, "range_cm-1": [167, 232], "kinetic_energy_percent": {"Se": 77, "Pt": 22}}], "zero_point_energy_meV_per_atom": 27.5, "vibrational_free_energy_meV_per_atom": {"50 K": 26, "100 K": 21, "200 K": -1, "298 K": -35, "600 K": -182, "1000 K": -437}, "vibrational_entropy_J_per_K_mol_atoms": {"50 K": 5.5, "100 K": 14.4, "200 K": 28.4, "298 K": 37.6, "600 K": 54.6, "1000 K": 67.2}, "isochoric_heat_capacity_J_per_K_mol_atoms": {"50 K": 8.7, "100 K": 17.0, "200 K": 22.4, "298 K": 23.7, "600 K": 24.6, "1000 K": 24.8}, "isochoric_specific_heat_at_298_K_J_per_g_K": 0.214, "mean_on_site_force_constant_N_per_m": {"K": 26, "Pt": 238, "Se": 162}, "rms_displacement_along_one_axis_at_298_K_Å": {"K": 0.163, "Pt": 0.105, "Se": 0.114}, "rms_displacement_along_one_axis_at_0_K_Å": {"K": 0.069, "Pt": 0.033, "Se": 0.041}, "rms_displacement_by_axis_at_298_K_Å": {"K": {"c": 0.136, "perpendicular to c": 0.175}, "Pt": {"c": 0.135, "perpendicular to c": 0.087}, "Se": {"c": 0.136, "perpendicular to c": 0.101}}}, "structure": {"cell": {"a": 7.38, "c": 18.988}, "sites": [["K", "6c", 0, 0, 0.2008], ["Pt", "3a", 0, 0, 0], ["Pt", "9e", 0.5, 0, 0], ["Se", "18h", 0.1626, 0.8374, 0.6003]], "relaxed_in": "r²SCAN+rVV10", "starting_structure": "a calculated one from the Materials Project"}, "ground_state": {"method": "r²SCAN+rVV10", "program": "dft", "energy_above_hull_meV_per_atom": 0, "magnetic_order": "none"}, "notes_on_the_results": {"notes": ["The zone's boundary is listed only where a wave doubles the cell. The softest mode there has 61% of its kinetic energy on Pt and 39% on Se, and moves the atoms mostly perpendicular to c.", "The remaining notes are on the crystal's structure and ground state.", "At its size, the gap in r²SCAN+rVV10 is typically 20 to 40% too narrow, by our tests, and can be under half the real one."]}, "run_times": {"this_property": ["r²SCAN+rVV10 single point (12 atoms, 128 k-points): 19 s on 4 vCPUs (AMD EPYC).", "r²SCAN+rVV10 single point, 40 runs: from 14 s (12 atoms, 128 k-points) to 44 s (24 atoms, 64 k-points) on 16 vCPUs (AMD EPYC), summing to 20 min.", "r²SCAN DFPT permittivity and Born charges with their ground state (12 atoms, 108 k-points, further k-points of its own for the field's response): 56 s on 16 vCPUs (AMD EPYC).", "phonopy, phonon spectrum and thermal properties from given force constants (12 atoms): 3 s on 4 vCPUs (AMD EPYC).", "phonopy, phonon density of states from given force constants (12 atoms): 2 s on 4 vCPUs (AMD EPYC).", "phonopy, phonon dispersion from given force constants (12 atoms): 1 s on 4 vCPUs (AMD EPYC).", "Together these used 5.7 vCPU-hours."]}}